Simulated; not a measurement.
{"compound": "Mo(C4H6)(C5H5)(allyl)", "formula": "C12H16Mo", "g_per_mol": 256.2, "ligands_with_charges_guessed_from_their_bond_lengths": {"C4H6": "C=CC=C, bound by 4 C", "C5H5": "c1cc[cH-]c1, bound by 5 C", "allyl": "C=C[CH2-], bound by 3 C"}, "crystal": "The start is a measured structure (at 153 K, Li-Sheng Wang et al., 1997, doi:10.1021/ja964078k; COD 4116974). As it's used here, it's in P2_1/c and is made of molecules, with 4 C12H16Mo in a primitive cell.", "method": "Plane-wave PAW DFT in VASP 6.6.1, at 520 eV, without spin–orbit coupling. rev-vdW-DF2 relaxed the crystal, with its cell and in its starting symmetry unless a mode at Γ proved clearly unstable, and the free molecule. r²SCAN-D4, r²SCAN+rVV10 and, in all but the dearest crystals, PBE0-D4 are single points on those structures. The compound is taken to stay this crystal and to evaporate whole: melting, other crystal forms, the loss of a ligand and decomposition weren't calculated, so a value doesn't show that it can be sublimed. Each molecule is in a cube that keeps it over 9 Å from its images, with a dipole correction. The crystal's k-mesh is 2×2×2 for its energies, in a primitive cell of 7.4×11.9×12.3 Å, and repeats over at least 10.5 Å for its relaxation. PBE0's exact exchange is cut off at 7 Å in both phases. No larger or smaller molecule was tried in the vapour. Its vibrations weren't calculated, so it has no vapour pressure, and the crystal's stability is untested.", "known_errors": ["In a check against measurements, rev-vdW-DF2 met our marks for enthalpies and temperatures, but missed our mark for changes between like compounds. They're mostly halides, carbonyls, cyclopentadienyls and β-diketonates, with no amide or alkoxide. Some vibrations, single points and gases' shapes were redone after its first scores.", "On 69 measured crystals the enthalpy's mean error was 13% in rev-vdW-DF2, 13% in r²SCAN-D4, 19% in r²SCAN+rVV10 and 11% in PBE0-D4, with biases of +8%, +3%, +17% and +3%. Part of that is the measurements', as two of one compound differ by 13% on average, in the 39 that have several. In rev-vdW-DF2 the change between 92 like pairs was off by 14 kJ/mol (81% of its mean size), with the right sign in 40 of the 53 changes of 10 kJ/mol or more.", "On 29, the kelvins at which a measured pressure is reached were off by 8%, 12%, 8% and 12%, in that order of methods, and the pressures by a mean 1.0, 1.6, 1.0 and 1.7 powers of ten. For the 16 metal-organics, hypothetical packings included, log10 of the calculated pressure over the measured one averaged +1.2, +1.9, +0.1 and +2.4, and 9 M(acac)3's entropies of sublimation were 12 to 20% too high, which r²SCAN+rVV10's high enthalpies offset.", "Hypothetical packings were off by 24% in 25 enthalpies and 15% in 6 temperatures, in rev-vdW-DF2. The worst temperature, ZrBr4's, was off by -44%.", "A second DFT program, our DFT code, repeated 44 early crystals' static energies on the same structures. It differed by a mean 1.5% in r²SCAN+rVV10, but was always lower in rev-vdW-DF2: by 4 to 7% for compounds with carbon, and by up to 18% for halides.", "In small crystals, 680 eV (six tested) or finer grids (five) moved the static energies by 0.6% at most. Another 3 Å on the least vacuum and the mesh's least repeat (eleven) moved them by up to 0.3%, or 2% in SbI3. A larger cell for the vibrations moved six crystals' entropies by up to 1.6%, and their lowest optical modes by up to 7%, but in 39 whose first cell had forces of over 0.04 eV/Å it moved the entropy by up to 6%, and in 17 of those a low mode by 10 to 58%. ", "For a random 30 early molecules of over 35 atoms, a longer search of the gas's shapes, from another seed, gained at most 0.6 kJ/mol (0.3% of the static energy). "], "spin": {"net_unpaired_electrons": "0", "about": "No other spin of the crystal's own molecule was calculated."}, "sublimation": [{"change": "Mo(C4H6)(C5H5)(allyl), crystal → Mo(C4H6)(C5H5)(allyl), gas", "static_energy_kJ_per_mol": {"rev-vdW-DF2": 100.6, "r²SCAN-D4": 93.2, "r²SCAN+rVV10": 107.5, "PBE0-D4": 89.7, "range": "17.8 kJ/mol, 18% of their mean size"}, "enthalpy_at_298_K_kJ_per_mol_guessed_as_2RT_less": {"rev-vdW-DF2": 95.7, "r²SCAN-D4": 88.2, "r²SCAN+rVV10": 102.5, "PBE0-D4": 84.8, "range": "17.7 kJ/mol, 19% of their mean size"}}], "parts_of_the_first_static_energy_kJ_per_mol": {"parting_the_rigid_molecules_in_rev-vdW-DF2": 103.7, "their_relaxing_in_the_gas_in_rev-vdW-DF2": -3.0, "the_D4_term_of_r²SCAN-D4": 57.3, "the_D4_term_of_PBE0-D4": 94.4}, "in_rev-vdW-DF2": {"mean_bonds_Å": {"measured": {"Mo–C": 2.299}, "relaxed_crystal": {"Mo–C": 2.308}, "gas": {"Mo–C": 2.305}}, "crystal": {"density_g_per_cm3": 1.715, "short_contacts_between_molecules_Å": {"C···H": 2.63, "H···H": 2.19, "C···C": 3.45}, "space_group": "P2_1/c", "hall_symbol": "-P 2ybc", "cell_Å_and_degrees": [12.253, 7.377, 11.86, 90.0, 112.241, 90.0], "fractional_sites": "Mo 0.2507 0.1558 0.7465; C 0.4439 0.2119 0.8682; C 0.3712 0.2113 0.6417; C 0.1617 0.9298 0.6140; C 0.2506 0.9262 0.8728; C 0.4091 0.3064 0.7549; C 0.2780 0.8654 0.6816; C 0.3219 0.8636 0.8094; C 0.0619 0.2091 0.7367; C 0.0743 0.3045 0.6366; C 0.1408 0.2906 0.8472; C 0.1606 0.4414 0.6855; C 0.2019 0.4325 0.8155; H 0.4615 0.2931 0.9505; H 0.4974 0.0890 0.8828; H 0.4173 0.0879 0.6338; H 0.3378 0.2920 0.5582; H 0.0898 0.8846 0.6410; H 0.1364 0.9461 0.5156; H 0.2940 0.9386 0.9719; H 0.1586 0.8809 0.8419; H 0.3975 0.4538 0.7540; H 0.3392 0.8356 0.6367; H 0.4154 0.8332 0.8579; H 0.0012 0.0982 0.7301; H 0.0244 0.2788 0.5404; H 0.1529 0.2522 0.9397; H 0.1917 0.5358 0.6337; H 0.2700 0.5184 0.8787"}, "gas": {"Mo(C4H6)(C5H5)(allyl)": {"search": "The learned potential OrbMol-v2 relaxed 24 shaken starts, with any groups turned, and no other isomer tried. DFT relaxed the shape that it has in the crystal's start, and the potential's lowest. They ended within 0.3 kJ/mol. One ring was then turned halfway to its next atom and it was relaxed again, which lowered it by 2.2 kJ/mol.", "ligand_atoms_at_bonding_distance": "Mo has 12 C", "dipole_D": 1.09, "structure_Å": "Mo -0.003 0.066 -0.040; C -1.301 1.093 -1.618; C 1.187 1.193 -1.635; C 1.388 0.911 1.523; C -1.435 0.798 1.543; C -0.043 0.704 -2.169; C 0.627 2.034 1.080; C -0.772 1.978 1.090; C 1.234 -1.854 -0.279; C 0.070 -1.937 -1.112; C 0.788 -1.890 1.081; C -1.086 -1.947 -0.263; C -0.620 -1.946 1.091; H -2.189 0.570 -1.983; H -1.483 2.140 -1.367; H 1.288 2.250 -1.386; H 2.109 0.742 -2.014; H 1.100 0.445 2.473; H 2.468 0.939 1.357; H -2.516 0.739 1.392; H -1.097 0.357 2.489; H -0.016 -0.102 -2.903; H 1.110 2.883 0.593; H -1.328 2.786 0.611; H 2.268 -1.844 -0.614; H 0.066 -2.043 -2.192; H 1.430 -1.854 1.957; H -2.122 -2.019 -0.583; H -1.250 -1.961 1.976"}}}, "run_times": ["r²SCAN single point on a molecule, to choose its spin, in VASP (29 atoms): 43 s on 16 vCPUs (AMD EPYC).", "rev-vdW-DF2 relaxation of a crystal and its cell in VASP (116 atoms): 946 s on 16 vCPUs (Intel Xeon).", "single points on a crystal, up to r²SCAN+rVV10, in VASP (116 atoms): 422 s on 16 vCPUs (Intel Xeon).", "single points on a crystal, up to PBE0, in VASP (116 atoms): 2,499 s on 16 vCPUs (AMD EPYC).", "rev-vdW-DF2 single point on a molecule in its crystal's shape, in VASP (29 atoms): 95 s on 16 vCPUs (AMD EPYC).", "a search of a molecule's shapes, with the learned potential OrbMol-v2 (29 atoms): 112 s on 8 vCPUs (AMD EPYC).", "rev-vdW-DF2 relaxation of a molecule in VASP, 3 runs (29 atoms): 539 to 626 s each on 16 vCPUs (AMD EPYC, Intel Xeon).", "single points on a molecule, up to r²SCAN+rVV10, in VASP (29 atoms): 342 s on 16 vCPUs (AMD EPYC).", "single points on a molecule, up to PBE0, in VASP (29 atoms): 169 s on 16 vCPUs (AMD EPYC)."]}